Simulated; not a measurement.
{"formula": "In3TeSe3", "space_group": "R-3", "property": "electric field gradients and quadrupole couplings", "method": {"name": "r²SCAN+rVV10", "program": "dft", "known_error": "In our tests on 74 crystals, 83 quadrupole couplings of various elements lay typically 10% from the measured ones, and within 25% four times in five, though small ones can be far off."}, "notes": ["The gradients are for atoms at rest. Vzz is the tensor's principal value of largest size. A coupling is the size of eQVzz/h, for the isotope's tabulated quadrupole moment Q (Stone, IAEA, INDC(NDS)-0833, 2021).", "Spin–orbit coupling is left out, which can move the gradients at and beside In and Te. In our tests it moved some heavy elements' by next to nothing, and Bi's in Bi₂Se₃ by over half."], "caution": "Some of these results are doubtful; see the notes after them.", "structure": {"cell": {"a": 6.995, "c": 29.294}, "sites": [["In", "18f", 0.0003, 0.3521, 0.4285], ["Te", "6c", 0, 0, 0.1668], ["Se", "18f", 0.0008, 0.3174, 0.6149]], "relaxed_in": "r²SCAN+rVV10", "starting_structure": "a calculated one from the Alexandria database"}, "values": {"sites": {"In": {"Vzz_1e21_V_per_m2": 4.6, "asymmetry": 0.77, "Vzz_axis": "at 38° to its shortest bond (to Se)", "isotope": "115In", "quadrupole_coupling_size_MHz": 85.9, "highest_NQR_line_MHz": 13.6}, "Te": {"Vzz_1e21_V_per_m2": -4.03, "asymmetry": 0.0}, "Se": {"Vzz_1e21_V_per_m2": -6.19, "asymmetry": 0.09}}}, "ground_state": {"method": "r²SCAN+rVV10", "program": "dft", "energy_above_hull_meV_per_atom": 109, "magnetic_order": "none"}, "notes_on_the_results": {"notes": ["By Löwdin's projections, In's p orbital along the axis of Vzz holds 0.53 electrons, and the two across it 0.54 each on average. These counts move charge from anions to cations, so they compare only between sites with like neighbours, and to about 0.03 electron. In our tests an imbalance of under 0.2 electron followed the gradient poorly.", "At Te and Se, a coarser mesh of k-points may change the gradient by up to a quarter, or by 0.04 × 10²¹ V/m² where it is small."]}, "run_times": {"this_property": ["r²SCAN+rVV10 single point with electric field gradients, 2 runs (14 atoms): 15 s (196 k-points) and 21 s (500 k-points) on 16 vCPUs (AMD EPYC).", "r²SCAN+rVV10 single point (14 atoms, 196 k-points): 29 s on 16 vCPUs (AMD EPYC).", "Together these used 17 vCPU-minutes."]}}